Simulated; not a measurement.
{"formula": "Ba3O", "space_group": "Cmme", "property": "relaxed structure and formation energy", "method": {"name": "r²SCAN+rVV10", "program": "dft", "known_error": "On compounds with a large volume per atom in our tests, it missed measured formation enthalpies by 0.06 eV per atom and volumes by 1.7% on average. Its competing phases and elements may have used one too. Put on one zero, their energies agreed within 0.13 meV per atom in nine of ten, but about one magnetic run in fifty ended in another state."}, "notes": ["The hull is built from a list of measured and predicted phases of these elements, in the same method. Most of those were relaxed by a learned potential and then loosely by DFT, which in a few left the potential's cell as it was.", "The states at the Fermi level are averaged over about 0.1 eV.", "A label such as Ba1 counts that element's sites, in the structure's order.", "The formation energy is relative to bcc Ba and O₂ molecules.", "Our list of phases has no other structure of this formula, so none was compared.", "r²SCAN+rVV10 can give a metal moments that are too large, or that the real one lacks, and can choose the wrong order."], "caution": "Some of these results are doubtful; see the notes after them.", "structure": {"cell": {"a": 6.363, "b": 20.355, "c": 6.657}, "sites": [["Ba", "4g", 0, 0.25, 0.2515], ["Ba", "8m", 0, 0.067, 0.7995], ["O", "4a", 0.25, 0, 0]], "relaxed_in": "r²SCAN+rVV10", "before_relaxation": {"source": "a calculated one, made by putting other elements into a structure from the Materials Project or the Crystallography Open Database and relaxing it with the learned potential PET-OMat", "space_group": "Cmme", "cell": {"a": 6.638, "b": 19.103, "c": 6.849}, "sites": [["Ba", "4g", 0, 0.25, 0.2678], ["Ba", "8m", 0, 0.0693, 0.7989], ["O", "4a", 0.25, 0, 0]]}}, "values": {"formation_energy_eV_per_atom": -1.378, "energy_above_hull_meV_per_atom": 37, "cohesive_energy_eV_per_atom": 3.76, "band_gap_eV": 0.0, "states_at_fermi_level_per_eV_per_atom": 0.83, "unenhanced_sommerfeld_coefficient_mJ_per_K2_per_mol_of_atoms": 1.96, "density_g_per_cm3": 3.3, "volume_Å3_per_atom": 53.88, "magnetic_order": "ferromagnetic", "kind_of_order_is_decided_in_this_method": false, "net_moment_μB_per_formula_unit": 0.47, "dimensions_of_bonding": 3, "is_polar": false, "nearest_neighbours_Å": {"Ba–O": 2.48, "Ba–Ba": 3.82}, "neighbours": {"Ba1": "10 Ba at 4.59 to 4.91 Å", "Ba2": "2 O at 2.48 Å (80° apart) and 9 Ba (5 at 3.82 to 4.19 and 4 at 4.79 to 4.91 Å)", "O": "4 Ba at 2.48 Å [OBa₄ tetrahedron, angles 100 to 115°]"}, "lowest_mixture_of_other_formulas": [{"formula": "BaO", "space_group": "Fm-3m", "share_of_atoms": 0.5, "formation_energy_eV_per_atom": -2.831, "structure_is_from": "the Materials Project"}, {"formula": "Ba", "share_of_atoms": 0.5}], "energy_above_that_mixture_meV_per_atom": 37}, "notes_on_the_results": {"notes": ["DFT reaches this structure both by itself and after a learned potential has taken the relaxation's first steps. No distortion of lower symmetry was looked for, except any that an order of spins or orbitals brings, so the crystal may be unstable against one.", "The magnetic order is undecided, since a rougher run with opposed spins, which are slight within the atomic spheres, ended near or below parallel spins and wasn't followed up."]}, "run_times": {"relaxation_and_ground_state": ["The learned potential PET-MAD, first guess at the structure, which DFT may not use (8 atoms): 14 s on 4 vCPUs (AMD EPYC).", "r²SCAN+rVV10 single point, 16 runs: from 10 s (8 atoms, 72 k-points, light settings) to 4.0 min (16 atoms, 50 k-points, spin-polarised, light settings) on 4 vCPUs, summing to 19 min.", "r²SCAN+rVV10 single point, 2 runs (spin-polarised, light settings): 13 s (8 atoms, 96 k-points) and 20 s (16 atoms, 36 k-points) on 16 vCPUs (AMD EPYC).", "r²SCAN+rVV10 relaxation, 4 runs (8 atoms): from 18 s (120 k-points, 6 steps) to 1.7 min (216 k-points, spin-polarised, 2 steps) on 16 vCPUs, summing to 3.3 min.", "r²SCAN+rVV10 relaxation, 3 runs (8 atoms): from 39 s (36 k-points, spin-polarised, 5 steps) to 63 s (216 k-points, 5 steps) on 4 vCPUs (Intel Xeon), summing to 2.4 min.", "r²SCAN+rVV10 relaxation, 5 runs: from 4 s (8 atoms, 216 k-points, 5 steps) to 6 s (8 atoms, 216 k-points, spin-polarised, 6 steps) on one H100 GPU, summing to 25 s.", "r²SCAN+rVV10 relaxation, 2 runs (8 atoms, spin-polarised): 76 s (100 k-points, 8 steps) and 1.7 min (216 k-points, 7 steps) on one H100 GPU.", "r²SCAN+rVV10 single point with band energies, 2 runs (8 atoms, 216 k-points, bands at 114 k-points, spin-polarised): 2.7 to 3.6 min each on 4 vCPUs.", "r²SCAN+rVV10 single point with band energies (8 atoms, 216 k-points, bands at 114 k-points, spin-polarised): 52 s on one H100 GPU.", "r²SCAN+rVV10 single point with band energies (8 atoms, 216 k-points, bands at 114 k-points, spin-polarised): 95 s on 16 vCPUs (AMD EPYC).", "Together these used 3.3 vCPU-hours and 4.3 min of an H100."]}}